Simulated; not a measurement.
{"formula": "Ag7AsS6", "space_group": "P2_13", "property": "the band gap in LAK, TASK, mTASK or HLE17, semilocal stand-ins for a hybrid", "method": {"name": "a meta-GGA made for gaps, starting from the crystal as relaxed in r²SCAN", "program": "VASP 6.6.1", "settings": {"functional": "mTASK"}, "run_in": "mTASK", "in_general": "Each meta-GGA is self-consistent on the ground state's structure and magnetic order, without spin–orbit coupling. Against measured gaps, our mean signed errors for s–p semiconductors and for insulators over 4.5 eV were: TASK +0.1 and −0.5 eV, mTASK +0.4 and +0.5, LAK −0.2 and −2.4, HLE17 −0.3 and −1.7, and r²SCAN −0.6 and −2.5. All were low for oxides with empty d shells, and TASK averaged −0.7 in oxides and fluorides. VASP gives the levels, and our own scripts find the band edges. Any check in GPAW calls Libxc through a wrapper of our own for LAK and HLE17, and makes some of its PAW files afresh."}, "values": {"band_gap_in_mTASK_in_eV": 1.41, "excess_of_the_least_direct_gap_over_the_band_gap_in_mTASK_in_eV": 0}, "structure": {"cell": {"a": 10.51}, "sites": [["Ag", "4a", 0.349, 0.349, 0.349], ["Ag", "12b", 0.0126, 0.2792, 0.0097], ["Ag", "12b", 0.0742, 0.8998, 0.7353], ["As", "4a", 0.7482, 0.7482, 0.7482], ["S", "4a", 0.217, 0.217, 0.217], ["S", "4a", 0.4819, 0.4819, 0.4819], ["S", "4a", 0.8691, 0.8691, 0.8691], ["S", "12b", 0.1294, 0.1219, 0.8631]], "relaxed_in": "r²SCAN", "starting_structure": "a measured one from the Crystallography Open Database"}, "notes_on_the_results": {"notes": ["Band gap in mTASK, by VASP, on the structure that r²SCAN gave: 1.41 eV, direct, at Γ.", "Band gap in r²SCAN itself, by our DFT code in the ground state: 0.83 eV, direct, at Γ."]}, "run_times": {"this_calculation": ["VASP, mTASK ground state and band-edge search (56 atoms, 3×3×3 k-mesh): 2.1 h on 16 vCPUs (Intel Xeon)."]}}